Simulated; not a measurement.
{"formula": "V3Ru3Pt2", "space_group": "Pmmm", "property": "plasma frequency and Fermi velocity", "method": {"name": "r²SCAN", "program": "The DFT code and BoltzTraP2 26.3.1", "known_error": "In our tests on 28 metals, its plasma frequencies missed the measured ones by 13% in the median and were mostly too high, most of all in the magnets Fe and FeSn, at 1.7 and 2.6 times the measured."}, "notes": ["BoltzTraP2 interpolated the bands from 774 irreducible k-points. The sums over the Fermi surface are at 300 K, without spin–orbit coupling. The plasma frequency is Drude's, unscreened. All electrons are taken to have one mean free path λ, which isn't calculated. Correlations that make electrons heavier are left out.", "These are the figures of the magnetic order that is given, and can change much with that order.", "The remaining notes are on the crystal's structure and ground state.", "r²SCAN can give a metal moments that are too large, or that the real one lacks, and can choose the wrong order."], "structure": {"cell": {"a": 3.716, "b": 3.846, "c": 7.756}, "sites": [["V", "1a", 0, 0, 0], ["V", "2r", 0, 0.5, 0.2661], ["Ru", "1c", 0, 0, 0.5], ["Ru", "1f", 0.5, 0.5, 0], ["Ru", "1h", 0.5, 0.5, 0.5], ["Pt", "2s", 0.5, 0, 0.2488]], "relaxed_in": "r²SCAN", "starting_structure": "a calculated one from the Alexandria database"}, "values": {"plasma_frequency_eV": 4.86, "rms_fermi_velocity_1e5_m_per_s": 4.61, "resistivity_times_mean_free_path_1e-16_ohm_m2": 10.2, "lowest_plasma_frequency_eV": 4.02, "highest_plasma_frequency_eV": 5.28, "resistivity_times_mean_free_path_along_best_axis_1e-16_ohm_m2": 8.77, "resistivity_times_mean_free_path_along_worst_axis_1e-16_ohm_m2": 14.5, "spin_polarisation_of_current_percent": 8}, "ground_state": {"method": "r²SCAN", "program": "dft", "energy_above_hull_meV_per_atom": 46, "magnetic_order": "ferromagnetic"}, "notes_on_the_results": {"notes": ["The plasma frequency is 5.28 eV along b, 5.16 along a and 4.02 along c, with a root mean square of 4.86.", "The resistivity times λ is 8.77 × 10⁻¹⁶ Ω m² along a, 8.95 along b and 14.5 along c, with a harmonic mean of 10.2.", "The mean plasma frequency is 3.56 eV for the majority spin and 3.30 eV for the minority spin, which add in squares. In these sums the two spins have 0.38 and 0.21 states per eV and atom, with root-mean-square velocities of 4.21 and 5.24 × 10⁵ m/s. With one relaxation time, the current's spin polarisation is 8%, in favour of the majority spin."]}, "run_times": {"this_property": ["r²SCAN single point with band energies, 6 runs (8 atoms, 800 k-points, spin-polarised): from 19 s (bands at 125 k-points) to 27 s (bands at 320 k-points) on 16 vCPUs (AMD EPYC), summing to 2.3 min.", "BoltzTraP2, band interpolation and Boltzmann transport, 3 runs (8 atoms, 23 bands): from 8 s (125 irreducible k-points) to 12 s (774 irreducible k-points) on 4 vCPUs (Intel Xeon), summing to 30 s.", "Together these used 39 vCPU-minutes."]}}